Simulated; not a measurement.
{"step": "Ir(acac)3* → Ir(acac)2* + acac*", "covered_by": "Al*, 18 in the cell, or 11.2 a nm²", "abbreviations": {"acac": "acetylacetonate, C5H7O2"}, "face": "Ir(111)", "about": "Part of a network of reactions for the thermal atomic layer deposition of Ir on itself. The slab was cut from the crystal at rev-vdW-DF2's lattice (a = 3.859 Å), and is 11.1 Å thick, with its lowest 67% of atoms held. In rev-vdW-DF2's tests of this slab with Cl, CO and an adatom, a finer k-mesh than the energies' moved an energy of adsorption by up to 0.02 eV (1.0%), a wider cell (where the site was the same) by 0.05 eV (2.3%), and more held layers by 0.06 eV (2.9%), where the percentages are of those energies' mean size.", "method": "Plane-wave PAW DFT in our DFT code. rev-vdW-DF2 made the structures and vibrations, from starts that learned potentials proposed, and r²SCAN+rVV10, optB88-vdW and RPBE are single points on those structures. optB88-vdW is close kin to rev-vdW-DF2, so their agreement shows little. RPBE has no dispersion, so it binds large fragments too weakly, to the slab and to each other. A star marks what is adsorbed. Energies are electronic, with no zero-point energy unless they say so. PET-MAD ran with D3 dispersion. The slab is Ir150, with its lowest 100 atoms held, in a cell of 1.61 nm² by 35 Å, with a dipole correction. Its k-mesh is 2×2 shifted for structures and 3×3 shifted for energies, which are extrapolated from a Gaussian smearing of 0.2 eV. Each energy had a search for lower electronic states. rev-vdW-DF2's also tested for a magnet, and the other methods have spin only where it found one. In a bond or a structure the slab's atoms are marked (s) and the layer's (l), and z is from the slab's highest atom under the layer alone. Atoms count as bonded within 1.22 times the sum of their covalent radii plus 0.1 Å, and hollows of different stacking aren't told apart. Wavenumbers are with the slab held still, so by the reduced mass the stretch of a bond to one of its atoms is too low, by up to about half where that atom is much the lighter. The layer is held still too, so the stretch of a heavy atom's bond to one of its light atoms can be several times too low. The layer serves as the surface. Its atoms stay near their places in the lowest arrangement found in which all touch the slab, and none of the slab's moves by over about 1.8 Å. Each energy is taken against that layer alone. Whatever the equation names is added to the whole layer. Whether such a layer would form, or last at a process's temperature, isn't tested here. Each reactant and product is at its lowest found, in a cell of its own with the whole layer. But Ir(acac)3* was sought by landing the free molecule, so a lower form may lie behind a barrier. A path may pass through such a form, and the values still count from the given one.", "the_layer_alone_in_rev-vdW-DF2": {"copies_by_their_bonds": {"Al to 3 Ir": 18}, "contacts_of_bonding_length_between_copies": {"Al–Al": 33}}, "search": "The learned potential PET-MAD began 32 scans, and refined the lowest. Another search began from a low pose of Ir(acac)3* that DFT had relaxed. DFT tried only the lowest few paths, and a lower one may exist. Moves between sites are taken to be faster than the step.", "known_errors": ["Against 15 barriers of small molecules on Ru, Rh, Ir and NiAl, derived from measurements (three are those of functionals that match molecular beams, one of them RPBE), the mean absolute error was 0.41 eV (46% of the mean size) in rev-vdW-DF2, 0.50 (55%) in r²SCAN+rVV10, 0.35 (39%) in optB88-vdW and 0.16 (18%) in RPBE. On average rev-vdW-DF2 put the 7 from the gas 0.56 eV (77%) too low, the 5 splittings on the surface 0.29 eV (31%) too low and the 3 recombinations 0.28 eV (22%) too high. In rev-vdW-DF2, 29 differences between them of over 0.2 eV (0.87 on average) were 58% off, and 86% had the right sign. So rev-vdW-DF2 missed our pass mark (0.2 eV and 25%, with differences under 50% off and 85% right in sign). RPBE met it. Trends between faces are barely tested. No measured case had a halogen, a precursor or a large ligand, or was on Mo or a silicide.", "In all 26 whole reactions that were checked against tabulated enthalpies (of metal halides, carbonyls and RuO₄), all four methods put the way from the gaseous precursor to the film too far uphill, by a mean 1.6 to 1.9 eV a molecule (47% to 57% of the mean size). Their spread doesn't show this error, and how it's shared among the steps is unknown.", "That check is of clean faces. Among spectators only two values were checked, water's binding among O on Ru and CO's barrier to burning among O on Rh (with 0.44 of a layer, against the measured 0.5), and the mean absolute error was 0.18 eV (20% of the mean size) in rev-vdW-DF2, 0.33 (37%) in r²SCAN+rVV10, 0.18 (21%) in optB88-vdW and 0.27 (30%) in RPBE. These are too few for a pass.", "A lower arrangement may exist. A fragment that is no step's reactant has seldom had such a start.", "Of 161 random states and tops on covered faces, a search twice as long from another seed found one lower by over 0.1 eV for 29 (18%), by 1.12 eV at most, and only a higher one for 25. It found one for 1 of the 2 that had none.", "In 14 random cases with no spin in the narrower cells, VASP's r²SCAN+rVV10 gave the saddles' heights over their two ends within 0.008 eV of this program's on average (1.0% of their mean size), and 0.04 eV at worst."], "outcome": "The top is a saddle that was converged on DFT's forces, with a negative curvature along its mode. DFT relaxations from its two sides gave the structures before and after it. Those could stop at 0.05 eV/Å, so either may be a shelf and no true minimum. It's the highest point of a path of several stages, not all of which DFT followed. The reactants are still whole on both sides of this saddle, so it only changes how they're bound. A further search went on from there towards the products, and its top lies 1.06 eV lower in rev-vdW-DF2.", "top_above_the_reactants_eV": {"covered": {"rev-vdW-DF2": 0.43, "r²SCAN+rVV10": 0.51, "optB88-vdW": 0.41, "RPBE": 0.33, "range": "0.18 eV, 43% of their mean size (0.10 eV without RPBE)"}, "clean": {"rev-vdW-DF2": 1.4, "r²SCAN+rVV10": 1.53, "optB88-vdW": 1.24, "RPBE": 1.28}}, "top_above_the_free_molecule_eV": {"covered": {"rev-vdW-DF2": -3.03, "r²SCAN+rVV10": -3.69, "optB88-vdW": -3.44, "RPBE": 0.8, "range": "4.49 eV, 164% of their mean size (0.66 eV without RPBE)", "signs": "differ, but only by RPBE's"}, "clean": {"rev-vdW-DF2": -0.82, "r²SCAN+rVV10": -1.52, "optB88-vdW": -0.98, "RPBE": 2.8}}, "rise_of_the_top_from_the_clean_face_eV": {"rev-vdW-DF2": -2.21, "r²SCAN+rVV10": -2.17, "optB88-vdW": -2.47, "RPBE": -2.0, "range": "0.47 eV, 21% of their mean size (0.30 eV without RPBE)", "signs": "agree"}, "rates": {"about": "By transition-state theory, at kT/h over the highest in free energy of the top and the two sides, with no tunnelling, diffusion or count of equivalent paths. Where two fragments meet, a constant is per site, and is to be multiplied by both coverages. The adsorbate's atoms vibrate harmonically on a rigid slab, with imaginary modes and those under 50 cm⁻¹ raised to that, which understates the entropy of what is loosely bound. They leave out the layer's own vibrations and the entropy of its arrangements. The products apart have no energy here, so no rise to them is counted.", "°C": [200, 300, 400], "forward": {"rev-vdW-DF2_zero_point_change_to_the_top_eV": -0.05, "rev-vdW-DF2_prefactor_over_the_top_at_300_°C_per_s": "1.1e+13", "log10_rate_constant_per_s": {"rev-vdW-DF2": [8.9, 9.7, 10.2], "r²SCAN+rVV10": [8.1, 9.0, 9.6], "optB88-vdW": [9.1, 9.8, 10.4], "RPBE": [9.9, 10.5, 10.9], "range": [1.8, 1.5, 1.3], "range_without_RPBE": [1.0, 0.8, 0.8]}}, "from_the_gas": {"about": "Of an ideal gas that is trapped at every collision, and then either leaves or takes this step, on 15 sites a nm².", "collisions_per_site_and_s_at_10_Pa": [3600.0, 3300.0, 3100.0], "log10_chance_per_collision": {"rev-vdW-DF2": [0.0, 0.0, 0.0], "r²SCAN+rVV10": [0.0, 0.0, 0.0], "optB88-vdW": [0.0, 0.0, 0.0], "RPBE": [-18.0, -16.8, -15.8], "range": [18.0, 16.8, 15.8], "range_without_RPBE": [0.0, 0.0, 0.0]}}}, "in_rev-vdW-DF2": {"apart": {"Ir(acac)3*": "C to 1 Al (×6); O to 1 Al (×3)"}, "along_the_path": {"before": {"eV_against_the_top_on_the_structures_mesh": -0.41, "parting_Ir1–O7_Å": 2.12, "bonded": "C to 1 Al (×6); O to 1 Al (×3)"}, "top": {"eV_against_the_top_on_the_structures_mesh": 0.0, "parting_Ir1–O7_Å": 2.12, "bonded": "Ir to 2 Al; C to 1 Al (×6); O to 1 Al (×3)"}, "after": {"eV_against_the_top_on_the_structures_mesh": -1.49, "parting_Ir1–O7_Å": 2.12, "bonded": "Ir to 3 Al; C to 1 Al (×6); O to 1 Al (×2); O to 2 Al"}}, "at_the_top": {"bonds_to_the_slab_Å": {"Ir1–Al(l)": [2.88, 3.06], "C6–Al(l)": [2.11], "O7–Al(l)": [1.77], "C8–Al(l)": [2.18], "C22–Al(l)": [2.11], "C24–Al(l)": [2.1], "O29–Al(l)": [1.78], "C36–Al(l)": [2.22], "C38–Al(l)": [2.02], "O43–Al(l)": [1.8]}, "own_bonds_Å": {"C2–C6": 1.52, "Ir1–O7": 2.12, "C6–O7": 1.49, "C6–C8": 1.53, "C8–C10": 1.46, "C10–C11": 1.51, "Ir1–O15": 2.23, "C10–O15": 1.26, "C16–C20": 1.5, "Ir1–O21": 2.04, "C20–O21": 1.27, "C20–C22": 1.45, "C22–C24": 1.54, "C24–C25": 1.52, "C24–O29": 1.43, "C30–C34": 1.5, "Ir1–O35": 2.04, "C34–O35": 1.27, "C34–C36": 1.45, "C36–C38": 1.54, "C38–C39": 1.52, "Ir1–O43": 2.06, "C38–O43": 1.49}, "bader_charge_e": -5.12, "bader_charges_e": {"Ir1": 1.05, "C2": 0.02, "C6": -0.15, "O7": -1.26, "C8": -0.51, "C10": 0.81, "C11": -0.0, "O15": -1.07, "C16": 0.0, "C20": 0.78, "O21": -1.07, "C22": -0.53, "C24": -0.05, "C25": 0.02, "O29": -1.26, "C30": 0.01, "C34": 0.78, "O35": -1.05, "C36": -0.49, "C38": -0.16, "C39": 0.02, "O43": -1.24}, "work_function_eV": {"the_layer_alone": 4.57, "with_it": 3.67}, "moment_of_the_cell_μB": 0.45, "wavenumbers_cm-1": "168i 65 68 78 90 94 98 102 105 122 130 135 141 150 154 175 183 188 193 202 205 223 232 246 252 262 264 267 271 277 286 300 313 325 339 364 382 430 446 461 473 502 510 549 570 584 616 618 622 624 638 684 702 736 763 768 783 788 803 843 899 911 917 925 949 956 971 975 979 980 992 1003 1019 1023 1026 1069 1077 1080 1095 1096 1105 1155 1172 1173 1302 1314 1319 1333 1341 1342 1345 1348 1350 1389 1401 1402 1416 1418 1418 1419 1420 1421 1436 1437 1438 1470 1482 1493 2881 2882 2900 2907 2915 2919 2925 2926 2929 2978 2980 2980 2981 2982 2989 2992 2995 2997 3049 3051 3054", "structure_Å": "Ir1 0.00 0.00 4.37; C2 -2.01 3.14 4.93; H3 -3.02 2.76 4.69; H4 -2.11 4.20 5.20; H5 -1.63 2.58 5.80; C6 -1.09 3.01 3.72; O7 -1.00 1.57 3.34; C8 0.33 3.51 3.99; H9 0.32 4.60 4.20; C10 1.08 2.86 5.06; C11 2.27 3.57 5.63; H12 3.11 3.50 4.90; H13 2.59 3.09 6.57; H14 2.07 4.64 5.79; O15 0.80 1.72 5.54; C16 -4.11 -0.53 5.62; H17 -4.95 -0.49 4.91; H18 -4.35 -1.31 6.36; H19 -4.01 0.44 6.14; C20 -2.83 -0.88 4.91; O21 -1.82 -0.19 5.26; C22 -2.88 -1.94 3.92; H23 -3.82 -2.50 4.09; C24 -1.72 -2.93 3.79; C25 -1.55 -3.76 5.06; H26 -2.47 -4.34 5.25; H27 -1.35 -3.12 5.94; H28 -0.73 -4.48 4.95; O29 -0.50 -2.24 3.49; C30 1.96 -3.50 5.90; H31 2.93 -3.45 6.41; H32 1.99 -4.38 5.24; H33 1.16 -3.63 6.64; C34 1.74 -2.26 5.08; O35 0.85 -1.46 5.50; C36 2.59 -2.01 3.94; H37 3.53 -2.57 4.11; C38 2.99 -0.54 3.71; C39 3.72 0.03 4.92; H40 4.04 1.07 4.73; H41 4.62 -0.56 5.13; H42 3.07 0.03 5.82; O43 1.82 0.34 3.46; Al(l) 1.41 0.95 1.81; Al(l) -0.16 -1.50 1.91; Al(l) -1.81 3.95 1.97; Al(l) -1.67 1.06 1.79; Al(l) 1.27 3.87 2.05; Al(l) -3.20 -1.37 1.92; Al(l) -1.69 -4.02 1.99; Al(l) 2.33 -3.10 2.02; Al(l) 3.96 -0.52 1.93"}}, "notes": ["Ir(acac)3* is taken as it lands from the gas, with no full bond from its Ir to the slab. A form with one may be much lower, and may be the one in which it lands on another face.", "On the clean face, the reactants are still whole on both sides of the saddle, so it only changes how they're bound.", "The two faces' tops are bound in unlike ways, so their difference includes a change of path.", "In RPBE the reactant lies above the free molecule at this structure, so barriers and rates from that state mean little there."], "notes_on_the_results": {"doubts": ["Ir(acac)3* moves an atom of the slab or the layer by 1.42 Å, so it doesn't simply lie on the face as that was cut.", "The top moves an atom of the slab or the layer by 1.45 Å, so it doesn't simply lie on the face as that was cut."]}, "run_times": ["a search for a fragment's layers with the learned potential PET-MAD (181 atoms): 2,520 s on 16 vCPUs (AMD EPYC).", "anneals by molecular dynamics, and relaxations with a learned potential, and not DFT (168 atoms): 87 s on one shared H100.", "relaxations with a learned potential, and not DFT (168 atoms): 2 s on one shared H100.", "rev-vdW-DF2 relaxation of a slab in our DFT code, 5 runs (168 atoms): 169 to 457 s each on 16 vCPUs (AMD EPYC, Intel Xeon).", "a run of our DFT code that needed more memory, 12 runs (168 to 211 atoms): 335 to 2,294 s each on 16 vCPUs (AMD EPYC, Intel Xeon).", "rev-vdW-DF2 single point on a slab in our DFT code, with a search for lower electronic states, 3 runs (168 to 211 atoms): 1,069 to 2,069 s each on 32 vCPUs (AMD EPYC, Intel Xeon).", "a search for a fragment's poses with the learned potential PET-MAD (211 atoms): 4,244 s on 16 vCPUs (Intel Xeon).", "a search for a step's saddles with the learned potential PET-MAD, 3 runs (211 atoms): 4,353 to 5,246 s each on 16 vCPUs (AMD EPYC, Intel Xeon).", "rev-vdW-DF2 search for a saddle and its ends in our DFT code, with the learned potential PET-MAD choosing the steps (211 atoms): 16,185 s on 16 vCPUs (AMD EPYC).", "r²SCAN+rVV10 single point on a slab in our DFT code, with a search for lower electronic states (168 atoms): 1,029 s on 16 vCPUs (AMD EPYC).", "optB88-vdW single point on a slab in our DFT code, with a search for lower electronic states (168 atoms): 315 s on 16 vCPUs (AMD EPYC).", "RPBE single point on a slab in our DFT code, with a search for lower electronic states (168 atoms): 542 s on 16 vCPUs (Intel Xeon).", "rev-vdW-DF2 single point on a slab in our DFT code, with a search for lower electronic states (168 atoms): 211 s on 16 vCPUs (Intel Xeon).", "rev-vdW-DF2 relaxation of a held top in our DFT code, with the learned potential PET-MAD choosing the steps (211 atoms): 659 s on 16 vCPUs (Intel Xeon).", "rev-vdW-DF2 search for a saddle and its ends in our DFT code, with the learned potential PET-MAD choosing the steps, 2 runs (211 atoms): 2,979 to 3,733 s each on 32 vCPUs (AMD EPYC).", "r²SCAN+rVV10 single point on a slab in our DFT code, with a search for lower electronic states (211 atoms): 1,931 s on 32 vCPUs (AMD EPYC).", "optB88-vdW single point on a slab in our DFT code, with a search for lower electronic states (211 atoms): 2,645 s on 32 vCPUs (AMD EPYC).", "RPBE single point on a slab in our DFT code, with a search for lower electronic states (211 atoms): 908 s on 32 vCPUs (AMD EPYC).", "rev-vdW-DF2 force constants of an adsorbate by finite differences in our DFT code, 8 runs (211 atoms): 2,238 to 6,106 s each on 32 vCPUs (AMD EPYC, Intel Xeon)."]}